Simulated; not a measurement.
{"formula": "Mg6GeO8", "space_group": "Fm-3m", "property": "point defect", "of": {"defect": "Ge on Mg's site"}, "method": {"name": "DD-RSH-CAM supercell at one k-point, with the atoms held where r²SCAN left them after a search in PBEsol, and corrected for its size", "program": "VASP 6.6.1, with our DFT code for the band gap and the permittivities, and pydefect 0.10.1 for the correction", "known_error": "This sort of defect wasn't checked systematically, but donors' levels deeper than 0.1 eV were 0.4 eV from measured ones on average, and anion vacancies' 0.2 eV."}, "notes": ["Charges from +2 to 0 were calculated, in a supercell of 90 atoms whose images lie 10.3 Å apart. There, at one mean-value k-point, away from Γ, VASP relaxed eight defect structures with PBEsol, and then, with r²SCAN, the best at each charge that the defect held. A relaxation stops, often at its first step in the second functional, once it is predicted to gain under 4 meV more in the first or 8 meV in the second, and that gain is counted. One that runs out of steps may have up to 50 meV left. The size correction (after Kumagai and Oba) uses a static permittivity of 8.7.", "Only the nearest neighbours are listed, so longer bonds may be left out.", "In our tests on nine oxides of Zn, Cd or main-group metals, DD-RSH-CAM's gap was always wider than the measured one, by 0.7 eV on average. So this gap may be too wide, and levels may lie nearer one edge or both than is given.", "The remaining notes are on the crystal's structure and ground state.", "The gap in r²SCAN is typically 20 to 30% too narrow, by our tests."], "caution": "Some of these results are doubtful; see the notes after them.", "structure": {"cell": {"a": 8.386}, "sites": [["Mg", "24d", 0, 0.25, 0.25], ["Ge", "4a", 0, 0, 0], ["O", "8c", 0.25, 0.25, 0.25], ["O", "24e", 0.2274, 0, 0]], "relaxed_in": "r²SCAN", "starting_structure": "a calculated one from the Alexandria database"}, "values": {"host_band_gap_eV": 8.28, "stable_charges": [2, 0], "further_charges_may_be_stable": true, "transition_levels": [{"charges": "+2/0", "above_valence_band_eV": 5.65, "below_conduction_band_eV": 2.63}]}, "ground_state": {"method": "r²SCAN", "program": "our DFT code", "energy_above_hull_meV_per_atom": 11, "magnetic_order": "none"}, "notes_on_the_results": {"notes": ["VASP then ran DD-RSH-CAM on three of the defect's structures and on the perfect cell, with the atoms held. Those are the states that were stable in r²SCAN or might become so, and the hybrid hasn't tested any other charge. The valence-band top is the perfect cell's highest level, moved by r²SCAN's step from its k-point to the true top, and the gap of 8.3 eV is DD-RSH-CAM's by our DFT code. DD-RSH-CAM's share of exact exchange falls from 100% at short range to 33% at long range, which is the inverse of the crystal's electronic permittivity, and is half way between at 0.3 Å.", "As the Fermi level rises through the gap, the defect's charge goes from +2 to 0. (+2/0) lies 5.65 eV above the valence-band top and 2.63 eV below the conduction-band bottom. It takes more than one electron at once (negative U), and there the charge +1 lies 0.52 eV higher. No negative state was found to be stable in the gap.", "Counting from the valence-band top, the study from r²SCAN's energies, in HSE06's gap of 6.2 eV, has (+2/0) at 4.06 eV. That puts (+2/0) 2.12 eV below HSE06's conduction-band bottom.", "At a charge of +2, it has 6 O at 1.94 Å, where Mg had 6 O at 2.10 Å. At a charge of 0, it has 6 O at 2.23 Å, where Mg had 6 O at 2.10 Å.", "No run was made at a negative charge, since the search stops where PBEsol shows no level of the defect's own for more electrons, so such a state isn't ruled out."]}, "run_times": {"this_property": ["Our DFT code, r²SCAN DFPT permittivity and Born charges with their ground state (15 atoms, 4×4×4 k-mesh, further k-points of its own for the field's response): 17 s on 4 vCPUs (Intel Xeon).", "Our DFT code, RPA@r²SCAN dielectric matrix at one q-point with its ground state (15 atoms, 4 k-points, 1,324 empty bands, 150 eV screening cutoff): 11 s on 16 vCPUs (AMD EPYC).", "Our DFT code, DD-RSH-CAM single point (15 atoms, 4×4×4 k-mesh): 14 s on 16 vCPUs (AMD EPYC).", "Our DFT code, DD-RSH-CAM's screened stand-in single point with band energies (15 atoms, 4×4×4 k-mesh, bands at 1 k-point): 19 s on 16 vCPUs (AMD EPYC).", "Our DFT code, r²SCAN single point (15 atoms, 4×4×4 k-mesh): 4 s on 4 vCPUs (AMD EPYC).", "Our DFT code, HSE06 single point with band energies (15 atoms, 4×4×4 k-mesh, bands at 1 k-point): 19 s on 16 vCPUs (AMD EPYC).", "Our DFT code, r²SCAN single point with band energies (15 atoms, 5×5×5 k-mesh, bands at 4 k-points): 4 s on 4 vCPUs (AMD EPYC).", "Our DFT code, r²SCAN DFPT Γ-point phonons, permittivity and Born charges with their ground state (15 atoms, 4×4×4 k-mesh, further k-points of its own for the field's response): 16 s on 16 vCPUs (AMD EPYC).", "pydefect, finite-size charge corrections, 8 runs: 2 to 3 s each on 4 vCPUs (AMD EPYC), summing to 23 s.", "Its runs, timed or not, include those on the perfect crystal, and the semilocal search for the defect's structures."]}}